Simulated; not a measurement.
{"formula": "Ba2Fe5Ge4", "space_group": "P-1", "property": "Bader charges", "method": {"name": "r²SCAN, with Bader's analysis of the density", "program": "our DFT code", "known_error": "In our tests on over 100 crystals, our DFT code's and VASP's mean charges of an element differed by 0.01 e in the median, and by about 0.3 e at most, in perchlorates, where our DFT code's match a calculation with all the electrons."}, "notes": ["Sites are numbered by element in the order of the structure's list, and are given only where an element's atoms differ by 0.05 e or more.", "A Bader charge is not an oxidation state: in a salt it's usually smaller, and in an alloy it also counts how the atoms share the space.", "Our own script averages the atoms' charges, and gives any maximum of the density on a bond between two like atoms of a non-metal or metalloid to those atoms.", "Electrons between the atoms, as in an electride, count as an atom's unless the density has a maximum there.", "The remaining notes are on the crystal's structure and ground state.", "r²SCAN puts the magnetic metals Cr, Fe and Co too low in energy beside many of their compounds, so one that has been made can seem unstable, most of all where that element is among its competing phases.", "r²SCAN can give a metal moments that are too large, or that the real one lacks, and can choose the wrong order."], "caution": "The crystal's structure or ground state is in some doubt; see the notes after the results.", "structure": {"cell": {"a": 4.041, "b": 6.598, "c": 9.143, "alpha": 78.97, "beta": 78.81, "gamma": 73.27}, "sites": [["Ba", "2i", 0.3277, 0.7151, 0.6324], ["Fe", "1a", 0, 0, 0], ["Fe", "2i", 0.1836, 0.6136, 0.0709], ["Fe", "2i", 0.4659, 0.8475, 0.1761], ["Ge", "2i", 0.0497, 0.2464, 0.6857], ["Ge", "2i", 0.3331, 0.23, 0.0813]], "relaxed_in": "r²SCAN", "starting_structure": "a guess, made by putting other elements into another crystal's structure, and relaxing or resizing it with learned potentials"}, "values": {"mean_charges_e": {"Ba": 1.25, "Fe": 0.21, "Ge": -0.88}, "charges_of_unlike_sites_e": {"Fe1": 0.32, "Fe2": 0.21, "Fe3": 0.15, "Ge1": -1.01, "Ge2": -0.76}, "mean_basin_volumes_Å3": {"Ba": 28.1, "Fe": 13.9, "Ge": 25.3}}, "ground_state": {"method": "r²SCAN", "program": "our DFT code", "energy_above_hull_meV_per_atom": 112, "magnetic_order": "antiferromagnetic"}, "notes_on_the_results": {"notes": ["The remaining notes are on the crystal's structure and ground state.", "The crystal's relaxation began in space group C2/m with 11 atoms in the primitive cell, and didn't keep that symmetry.", "Against the structure on which the magnetic orders were first compared, the lowest one's relaxation strains the crystal by up to 2.5% and shifts atoms by up to 0.12 Å."]}, "run_times": {"this_property": ["Our DFT code, r²SCAN single point with Bader charges (22 atoms, 320 k-points, spin-polarised): 2.8 min on 16 vCPUs (AMD EPYC)."]}}